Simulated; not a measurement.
{"material": "amorphous SiO₂/largely crystalline HfO₂ with an oxide layer of 75% Ge and 25% Y", "family": "dipole layers between amorphous silica and largely crystalline hafnia", "design": {"dopant": "Ge", "codopant": "Y", "share": 25}, "added_cations_1e14_per_cm2": {"Ge": 5.44, "Y": 1.81}, "method": "Learned potentials made this structure. NEP89 quenched the two films, and PET-MAD relaxed them, and then, with every mass set to 25 u, melted the middle of the stack at 5000 K, held it at 3200 K for 4.5 ps, cooled it to 1400 K in 9 ps and then to 100 K, and relaxed it. r²SCAN at 500 eV (PAW, Γ point, dipole correction) then relaxed it for up to 12 steps, towards 0.12 eV/Å. Atoms tagged 0 stayed where the potentials put them, and those tagged 2 moved as one body. The undoped stacks' and crystalline oxides' values were calculated beforehand in the DFT code, with the same PAW files. A threshold shift is the vacuum step of a blank, which is the same stack with a layer of HfO₂, less this stack's.", "check_against_measurements": "This method missed its check: for six elements, differences between mean shifts were 0.32 V off, where 0.25 was allowed and predicting no change gives 0.44. That supports a large change's direction, and not its size. The other quantities are unchecked. No measured shift was compared for Ge. Measured with Y alone, in other stacks: −0.14 V for 0.1 nm of its oxide, and −0.22 V for 0.7 nm (Zheng et al., IEEE Transactions on Electron Devices, 2022).", "limits": "There is no silicon channel, gate metal or fixed charge, and the layer was put at the interface by hand. The potentials have no explicit long-range electrostatics. PET-MAD's energies favour large dipoles more than r²SCAN's do, so it probably exaggerates differences between layers. The slab's free faces can set its gap. The melt's height is fixed by an assumed volume for each oxide, which the added thickness mostly repeats.", "note": "This is one small glass. Its step scatters from glass to glass by 0.6 to 1.2 V, depending on the layer, so only the mean of many is a prediction. A state's shares are as the DFT code divides it among the atoms, and another division would give other shares.", "zero_of_the_shifts": "The blank only adds HfO₂ to HfO₂, which should shift nothing, yet its vacuum step lies 0.26 ± 0.05 V from that of the stack with no layer, for an unknown cause. So the zero of these shifts is unsure by about that much, and those from the blank were mostly more negative than the measured ones. This layer's mean shift is negative from the blank and positive from the stack with no layer, so the calculation doesn't show which way it moves a threshold.", "threshold_shift_of_all_cells_V": {"mean": -0.084, "standard_error": 0.071, "cells": 126, "mean_from_the_stack_with_no_layer": 0.177}, "r2SCAN": {"vacuum_step_hafnia_less_silica_eV": -0.184, "slab_gap_eV": 3.819, "highest_filled_state_shares": {"O": 0.94, "Si": 0.0, "Hf": 0.06, "Y": 0.0, "Ge": 0.0}, "lowest_empty_state_shares": {"O": 0.6, "Si": 0.03, "Hf": 0.05, "Y": 0.01, "Ge": 0.31}, "threshold_shift_V": -0.27, "largest_force_left_eV_per_angstrom": 1.683, "dopants": {"Ge": {"effective_coordination_number": 3.95, "oxygen_bond_angstrom": 1.744, "share_of_its_oxygens_on_Si": 0.26, "share_of_its_oxygens_on_Hf": 0.53}, "Y": {"effective_coordination_number": 4.03, "oxygen_bond_angstrom": 2.177, "share_of_its_oxygens_on_Si": 0.62, "share_of_its_oxygens_on_Hf": 0.5}}, "Si_O_Si_bridges": 41, "oxygens_on_one_Si": 14, "O_O_bonds": 0}, "structure_from_the_learned_potentials": {"cell_angstrom": [10.5, 10.5, 29.0], "elements": "O O Si Si Si O O O Si O O Si O O Si O Si O Si Si O O O O O Si O Si O O O O Si O Si Si O O Si O O O O Si O O O O O O Si O O Si O O O O O O Si O Si O Si Si O O O Si Si O O O O O O O Hf O O Hf O Hf O Hf Hf O Hf O Hf Hf O O Hf O O O Hf O O O O O O Hf O O Hf O O Hf O O Hf O Hf O Hf O Hf Hf Hf O Hf O Hf O O O Hf O O O O O O O O O Hf O O Hf Y Ge Ge O O O O O O Ge O Ge O O O Ge Y O O O Ge O O", "tags": "11100011100110011011101000011110000000100010011110101111001111101011100022111121112122111221121122212221122111211111211112212211121212112211111211111111111111111111111", "positions_angstrom": [[1.427, 1.664, 14.939], [9.806, 10.493, 11.062], [1.164, 5.621, 11.127], [5.177, 0.056, 6.779], [10.236, 8.836, 7.164], [8.065, 0.122, 8.478], [8.102, 9.539, 14.587], [1.232, 1.576, 10.36], [5.417, 2.027, 14.024], [1.141, 4.42, 7.558], [4.697, 5.555, 5.598], [5.232, 2.094, 10.848], [9.111, 2.322, 10.235], [2.021, 5.082, 5.193], [1.091, 3.98, 5.992], [2.694, 5.275, 11.613], [6.732, 10.081, 15.344], [6.965, 6.523, 6.741], [10.279, 9.126, 10.378], [4.746, 4.592, 9.334], [0.045, 4.538, 10.884], [5.476, 10.496, 8.342], [7.982, 6.537, 9.206], [4.266, 1.364, 6.38], [8.49, 2.088, 6.749], [3.159, 6.142, 5.724], [2.283, 10.496, 5.408], [6.711, 10.418, 9.355], [0.635, 6.468, 12.459], [3.816, 1.871, 10.098], [4.855, 5.95, 10.184], [9.384, 10.019, 6.369], [2.674, 8.983, 5.922], [4.204, 9.258, 6.499], [2.622, 1.268, 6.392], [8.585, 3.684, 6.405], [8.774, 4.814, 7.586], [2.877, 6.382, 7.311], [2.532, 1.001, 9.586], [6.706, 0.15, 6.172], [2.934, 7.616, 5.04], [1.292, 8.655, 6.753], [9.991, 7.158, 14.902], [8.154, 0.487, 6.9], [1.854, 2.555, 5.813], [9.205, 8.015, 10.848], [3.182, 4.395, 8.991], [2.531, 4.141, 15.525], [5.685, 3.51, 10.151], [9.471, 7.399, 6.972], [6.381, 3.71, 16.373], [7.084, 4.106, 5.814], [6.838, 8.906, 9.855], [10.244, 1.556, 11.054], [6.355, 0.959, 10.538], [5.218, 2.333, 12.446], [10.009, 3.853, 5.559], [5.543, 4.683, 7.962], [3.596, 7.776, 11.449], [7.191, 2.797, 17.474], [7.71, 7.69, 10.39], [6.907, 7.138, 11.62], [2.67, 9.11, 11.406], [2.164, 1.002, 7.952], [4.017, 6.237, 11.555], [2.068, 5.464, 8.374], [10.289, 2.068, 12.616], [2.976, 10.015, 10.071], [3.992, 1.778, 14.731], [8.352, 6.4, 7.604], [6.032, 5.204, 6.488], [10.206, 9.215, 8.745], [9.347, 3.231, 22.316], [1.841, 10.092, 21.697], [7.383, 6.719, 21.525], [5.318, 8.335, 18.191], [7.192, 6.718, 14.303], [7.942, 7.795, 16.611], [3.283, 8.492, 22.145], [10.416, 4.292, 14.382], [7.8, 6.705, 18.912], [6.189, 7.274, 19.855], [9.925, 8.576, 23.96], [6.053, 3.636, 21.166], [1.871, 1.497, 23.622], [3.052, 1.455, 21.959], [6.091, 6.996, 16.693], [4.945, 5.532, 20.921], [2.819, 2.372, 16.386], [4.1, 3.274, 22.111], [8.658, 1.313, 22.111], [0.45, 10.279, 19.945], [0.018, 8.376, 20.175], [6.782, 4.648, 22.856], [6.019, 10.326, 21.021], [3.95, 0.581, 17.084], [9.738, 6.926, 22.074], [7.184, 7.638, 23.887], [5.909, 6.512, 22.935], [3.096, 8.101, 20.106], [9.852, 10.067, 21.82], [1.476, 3.448, 21.822], [1.952, 8.543, 23.775], [6.687, 1.892, 21.803], [2.508, 3.393, 18.218], [0.598, 6.818, 23.535], [1.695, 6.707, 21.837], [9.661, 1.491, 20.272], [4.019, 4.677, 18.842], [2.444, 5.013, 20.103], [1.864, 4.923, 23.845], [5.537, 1.45, 18.117], [2.774, 6.145, 17.682], [5.441, 5.915, 18.363], [8.625, 1.766, 18.501], [5.64, 8.859, 15.444], [8.691, 5.135, 22.076], [7.033, 1.011, 19.447], [1.098, 3.328, 19.67], [6.316, 3.122, 14.835], [1.269, 7.003, 19.693], [2.995, 5.068, 22.136], [0.483, 3.28, 23.516], [2.942, 8.67, 16.336], [8.354, 8.435, 22.482], [9.867, 1.315, 23.803], [3.592, 9.319, 18.253], [10.364, 5.259, 20.17], [0.301, 9.589, 15.721], [7.351, 10.228, 22.479], [1.039, 8.007, 16.581], [9.888, 5.106, 23.856], [4.839, 3.357, 16.982], [5.368, 8.283, 21.698], [7.806, 4.276, 20.296], [4.552, 0.183, 19.532], [3.913, 6.659, 23.197], [4.279, 10.416, 22.383], [9.494, 1.797, 15.545], [0.101, 6.609, 17.899], [9.098, 5.345, 18.632], [1.878, 1.504, 20.207], [1.381, 1.323, 17.427], [0.659, 10.165, 23.409], [3.781, 9.969, 14.74], [8.375, 7.849, 14.959], [3.073, 5.697, 15.99], [1.149, 8.649, 11.058], [7.261, 8.97, 20.274], [4.931, 5.799, 12.822], [7.099, 5.126, 16.52], [5.051, 3.023, 19.504], [2.896, 9.819, 12.817], [6.685, 5.905, 12.834], [9.918, 3.384, 18.387], [0.14, 0.684, 16.396], [1.804, 6.612, 15.074], [6.039, 0.509, 14.145], [1.387, 6.283, 9.592], [0.468, 5.908, 14.078], [8.51, 4.275, 10.407], [7.624, 4.577, 12.323], [6.76, 0.417, 16.719], [9.7, 0.217, 17.957], [0.046, 2.52, 14.258], [4.653, 6.158, 15.565], [1.51, 9.012, 18.367]]}, "structure_after_r2SCAN": {"cell_angstrom": [10.5, 10.5, 29.0], "elements": "O O Si Si Si O O O Si O O Si O O Si O Si O Si Si O O O O O Si O Si O O O O Si O Si Si O O Si O O O O Si O O O O O O Si O O Si O O O O O O Si O Si O Si Si O O O Si Si O O O O O O O Hf O O Hf O Hf O Hf Hf O Hf O Hf Hf O O Hf O O O Hf O O O O O O Hf O O Hf O O Hf O O Hf O Hf O Hf O Hf Hf Hf O Hf O Hf O O O Hf O O O O O O O O O Hf O O Hf Y Ge Ge O O O O O O Ge O Ge O O O Ge Y O O O Ge O O", "tags": "11100011100110011011101000011110000000100010011110101111001111101011100022111121112122111221121122212221122111211111211112212211121212112211111211111111111111111111111", "positions_angstrom": [[1.407, 2.133, 14.193], [9.655, 10.524, 10.947], [1.09, 5.535, 11.01], [5.177, 0.056, 6.779], [10.236, 8.836, 7.164], [8.065, 0.122, 8.478], [7.855, 9.308, 14.135], [1.162, 1.509, 10.312], [5.273, 2.138, 13.944], [1.141, 4.42, 7.558], [4.697, 5.555, 5.598], [5.168, 2.087, 10.789], [9.076, 2.314, 9.873], [2.021, 5.082, 5.193], [1.091, 3.98, 5.992], [2.597, 5.247, 11.596], [6.792, 10.102, 15.142], [6.965, 6.523, 6.741], [10.208, 9.151, 10.376], [4.716, 4.61, 9.316], [0.073, 4.407, 10.61], [5.476, 10.496, 8.342], [7.948, 6.577, 9.181], [4.266, 1.364, 6.38], [8.49, 2.088, 6.749], [3.159, 6.142, 5.724], [2.283, 10.496, 5.408], [6.716, 10.421, 9.357], [0.37, 6.353, 12.228], [3.776, 1.808, 10.032], [4.762, 5.962, 10.178], [9.384, 10.019, 6.369], [2.674, 8.983, 5.922], [4.204, 9.258, 6.499], [2.622, 1.268, 6.392], [8.585, 3.684, 6.405], [8.774, 4.814, 7.586], [2.877, 6.382, 7.311], [2.481, 0.942, 9.572], [6.706, 0.15, 6.172], [2.934, 7.616, 5.04], [1.292, 8.655, 6.753], [9.793, 6.972, 14.767], [8.154, 0.487, 6.9], [1.854, 2.555, 5.813], [9.162, 8.026, 10.832], [3.16, 4.38, 8.976], [2.312, 4.387, 14.928], [5.62, 3.492, 10.093], [9.471, 7.399, 6.972], [5.837, 3.885, 16.279], [7.084, 4.106, 5.814], [6.802, 8.93, 9.93], [10.112, 1.57, 10.81], [6.361, 1.014, 10.501], [5.082, 2.355, 12.364], [10.009, 3.853, 5.559], [5.543, 4.683, 7.962], [3.471, 7.75, 11.476], [6.42, 2.679, 17.237], [7.664, 7.686, 10.419], [6.867, 7.07, 11.621], [2.614, 9.12, 11.396], [2.164, 1.002, 7.952], [3.908, 6.219, 11.55], [2.068, 5.464, 8.374], [9.874, 2.263, 12.284], [2.921, 9.946, 10.014], [3.852, 1.808, 14.628], [8.352, 6.4, 7.604], [6.032, 5.204, 6.488], [10.206, 9.215, 8.745], [8.627, 3.417, 22.136], [1.121, 10.278, 21.518], [6.678, 6.898, 21.363], [4.752, 8.581, 18.109], [7.142, 6.381, 14.243], [7.752, 7.733, 16.437], [2.564, 8.678, 21.966], [10.039, 4.326, 14.196], [6.997, 6.912, 18.705], [5.405, 7.4, 19.782], [9.206, 8.762, 23.781], [5.311, 3.883, 21.011], [1.152, 1.683, 23.442], [2.333, 1.642, 21.78], [5.819, 7.222, 16.768], [4.264, 5.773, 20.912], [2.432, 2.572, 15.846], [3.381, 3.46, 21.932], [7.938, 1.499, 21.932], [-0.28, 10.528, 19.837], [-0.747, 8.619, 19.892], [6.062, 4.834, 22.677], [5.32, 10.456, 20.832], [3.796, 0.626, 16.913], [9.018, 7.112, 21.895], [6.464, 7.825, 23.708], [5.189, 6.698, 22.756], [2.422, 8.234, 19.966], [9.132, 10.253, 21.641], [0.756, 3.634, 21.643], [1.233, 8.73, 23.596], [5.966, 2.051, 21.407], [1.713, 3.463, 17.812], [-0.122, 7.004, 23.356], [0.975, 6.894, 21.658], [8.765, 1.531, 20.035], [3.169, 4.856, 18.41], [1.738, 5.175, 19.81], [1.144, 5.109, 23.666], [4.718, 1.75, 18.194], [2.164, 6.157, 17.082], [4.633, 6.132, 18.25], [7.911, 1.67, 18.124], [5.564, 9.028, 15.452], [7.971, 5.322, 21.897], [6.25, 0.954, 19.06], [0.335, 3.541, 19.389], [5.937, 3.424, 14.707], [0.477, 7.211, 19.565], [2.275, 5.254, 21.957], [-0.236, 3.466, 23.337], [2.537, 8.762, 16.169], [7.634, 8.621, 22.302], [9.148, 1.501, 23.624], [2.994, 9.492, 18.053], [9.54, 5.382, 20.013], [-0.357, 9.36, 15.663], [6.631, 10.415, 22.3], [0.673, 7.819, 16.418], [9.168, 5.292, 23.677], [4.223, 3.685, 16.746], [4.648, 8.47, 21.519], [7.002, 4.546, 20.072], [3.689, 0.446, 19.494], [3.194, 6.845, 23.018], [3.559, 10.602, 22.204], [9.422, 1.71, 15.157], [-0.438, 6.569, 17.782], [8.295, 5.46, 18.411], [1.064, 1.733, 19.962], [1.363, 0.998, 16.57], [-0.06, 10.351, 23.23], [3.624, 9.998, 14.747], [8.186, 7.713, 14.778], [2.899, 5.907, 15.472], [1.056, 8.747, 11.132], [6.588, 9.098, 20.196], [4.84, 5.731, 12.771], [6.705, 5.167, 16.774], [4.196, 3.339, 19.357], [2.923, 9.895, 12.741], [6.603, 5.74, 12.734], [9.093, 3.466, 18.2], [-0.229, 0.516, 16.182], [1.643, 6.838, 14.605], [6.045, 0.715, 14.155], [1.386, 6.318, 9.558], [0.321, 5.842, 13.876], [8.516, 4.261, 10.217], [7.475, 4.436, 12.06], [7.336, 0.327, 16.474], [9.618, 0.538, 17.852], [-0.174, 2.589, 13.899], [4.517, 6.423, 15.48], [1.0, 8.898, 18.097]]}, "run_times": ["melt and quench of 2 cells with the learned potential PET-MAD, 64 runs (167 atoms): 2,322 to 6,673 s each on 4 vCPUs (AMD EPYC, Intel Xeon).", "r²SCAN relaxation, 127 runs (167 atoms): 107 to 737 s each on 16 vCPUs (AMD EPYC, Intel Xeon).", "HSE06 single point, 4 runs (167 atoms): 471 to 529 s each on 16 vCPUs (AMD EPYC)."]}